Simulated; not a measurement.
{"formula": "PtSe2", "space_group": "P-3m1", "property": "lattice thermal conductivity", "of": {"temperature_K": 600}, "method": {"name": "the phonons' Boltzmann equation with three-phonon, four-phonon and isotope scattering but none by electrons, and wave-like tunnelling between branches, on forces from r²SCAN+rVV10", "program": "The DFT code, phono3py 4.13 and FourPhonon 1.3, with our own scripts for the force constants", "known_error": "In our test of r²SCAN+rVV10 near 300 K on 14 crystals of layers or chains, and none of molecules, it was typically a factor of 1.4 from the measured value, and mostly too high. None of those was a metal or a magnet, or held hydrogen."}, "notes": ["The conductivity is a mean over directions, for the perfect lattice as it is at 0 K, whether or not that survives to this temperature.", "The force constants were fitted to the forces in 96 randomly displaced supercells, without the long-range forces of Born charges, which need a gap.", "Across weak bonds the value is the least sure: in three layered crystals, other random supercells moved it by 11 to 24%, and the ratio of the best direction to the worst by up to 37%.", "The strongest bonds set the cubic forces' share, which says little of a loosely held atom.", "The carriers' medians are weighted by the heat that each mode carries, and that of the free path needn't be the product of the other two. These medians follow whichever modes still carry the heat, so more scattering can raise them.", "The carriers' speed along a direction is only its part that way, and the figures that name no direction are of the mean.", "Branches are counted from the lowest at each wavevector.", "The phonons' mesh has 5,415 wavevectors, and a listed mode's share of the heat is that of all its equivalent wavevectors together. The modes nearest Γ also stand for the longer waves that the mesh misses, so their shares, and those of the lowest frequencies, depend on the mesh.", "The grains' walls are taken to scatter every phonon.", "The heat capacity and the diffusivity too are the vibrations' alone.", "The supercells' electrons are smeared by 0.2 eV, which weakens any anomaly that comes from the Fermi surface.", "Wavevectors q are in the reciprocal axes of the conventional cell.", "The values leave out spin–orbit coupling."], "caution": "Some of these results are doubtful; see the notes after them.", "values": {"conductivity_W_per_m_K": 18, "conductivity_by_axis_W_per_m_K": {"a": 26, "b": 26, "c": 1.4}, "isotopically_pure_conductivity_W_per_m_K": 18, "conductivity_in_100_nm_grains_W_per_m_K": 11, "lattice_thermal_diffusivity_mm2_per_s": 9.1, "isochoric_heat_capacity_MJ_per_m3_K": 1.93, "heat_carriers": {"median_free_path_nm": 40, "median_speed_km_per_s": 2.4, "median_lifetime_ps": 13, "percent_of_heat_capacity_that_carries_half_the_heat": 6.7}, "heat_carriers_along_the_best_direction": {"median_speed_km_per_s": 2.1, "median_lifetime_ps": 13, "percent_of_heat_capacity_that_carries_half_the_heat": 4.3}, "heat_carriers_along_the_worst_direction": {"median_speed_km_per_s": 0.68, "median_lifetime_ps": 20, "percent_of_heat_capacity_that_carries_half_the_heat": 0.82}, "frequency_below_which_heat_is_carried_cm-1": {"50%": 73, "90%": 129}, "percent_of_heat_by_frequency_cm-1": {"0 to 20": 4, "20 to 40": 16, "40 to 60": 16, "60 to 80": 24, "80 to 100": 17, "100 to 120": 10, "120 to 140": 6, "140 to 160": 3, "over 160": 4}, "percent_of_heat_by_branch": {"1": 23, "2": 36, "3": 37, "4": 1, "5": 2, "6": 0, "7 to 9": 1}, "modes_that_carry_the_most_heat": [{"branch": 3, "at": "q = (1/19, 0, 1/15)", "equivalent_wavevectors": 6, "frequency_cm-1": 23, "speed_km_per_s": 4.1, "lifetime_ps": 190, "percent_of_heat": 2.7}, {"branch": 3, "at": "q = (1/19, 0, 0)", "equivalent_wavevectors": 6, "frequency_cm-1": 24, "speed_km_per_s": 4.4, "lifetime_ps": 120, "percent_of_heat": 2.4}, {"branch": 1, "at": "q = (0, 0, 1/15)", "equivalent_wavevectors": 2, "frequency_cm-1": 6, "speed_km_per_s": 1.5, "lifetime_ps": 1200, "percent_of_heat": 0.8}, {"branch": 2, "at": "q = (0, 1/19, 1/15)", "equivalent_wavevectors": 6, "frequency_cm-1": 13, "speed_km_per_s": 2.3, "lifetime_ps": 180, "percent_of_heat": 0.8}, {"branch": 2, "at": "q = (1/19, 0, 0)", "equivalent_wavevectors": 6, "frequency_cm-1": 14, "speed_km_per_s": 2.7, "lifetime_ps": 100, "percent_of_heat": 0.8}, {"branch": 3, "at": "q = (1/19, 1/19, 1/15)", "equivalent_wavevectors": 12, "frequency_cm-1": 42, "speed_km_per_s": 4.1, "lifetime_ps": 32, "percent_of_heat": 0.8}, {"branch": 2, "at": "q = (1/19, 1/19, 1/15)", "equivalent_wavevectors": 12, "frequency_cm-1": 25, "speed_km_per_s": 2.8, "lifetime_ps": 49, "percent_of_heat": 0.6}, {"branch": 3, "at": "q = (0, 1/19, 1/15)", "equivalent_wavevectors": 6, "frequency_cm-1": 27, "speed_km_per_s": 4.2, "lifetime_ps": 35, "percent_of_heat": 0.5}], "heat_capacity_weighted_anharmonic_linewidth_percent_of_frequency": 0.81, "cubic_forces_at_classical_thermal_displacements_percent_of_harmonic": 20, "four_phonon_percent_of_heat_carrying_phonons_scattering": 8, "tunnelling_percent_of_conductivity": 0}, "structure": {"cell": {"a": 3.729, "c": 5.271}, "sites": [["Pt", "1a", 0, 0, 0], ["Se", "2d", "1/3", "2/3", 0.2464]], "relaxed_in": "r²SCAN+rVV10", "starting_structure": "a measured one from the Crystallography Open Database"}, "measured": ["The measured thermal conductivity of the lattice is 4.6 ± 0.7 W/(m K), along c, at room temperature, by frequency-domain thermoreflectance, on a bulk crystal (El Sachat et al., arXiv:2111.13395, 2021).", "Defects scatter too, so a real sample's value tends to lie below a perfect crystal's."], "ground_state": {"method": "r²SCAN+rVV10", "program": "dft", "energy_above_hull_meV_per_atom": 0, "magnetic_order": "none"}, "notes_on_the_results": {"notes": ["In r²SCAN+rVV10 the crystal has no gap, or one of under 0.1 eV. Heat that electrons carry, which is most of a good metal's, is left out, and so is their scattering of phonons. In our test, InAs, InSb and black phosphorus, whose calculated gaps are under 0.1 eV, came within 13% of their measured conductivities. Cu, TiC and θ-TaN came within 15% of the lattice's part in published calculations that have that scattering, but W was 4 times as high. Al was about 2 to 3.5 times as high as published even without it.", "The conductivity would be 16% higher without four-phonon scattering, and 26% lower in the relaxation-time approximation.", "Our own correction for the longest sound waves, which phono3py's mesh samples poorly, gives 4% of the conductivity.", "A separate calculation of its harmonic spectrum, by frozen waves, found no imaginary mode at its own wavevectors."]}, "run_times": {"this_property": ["Drawing of randomly displaced supercells: 1 s on 4 vCPUs (Intel Xeon).", "r²SCAN+rVV10 single point, 100 runs: from 12 s (18 atoms, 48 k-points) to 2.2 min (30 atoms, 100 k-points) on 16 vCPUs, summing to 65 min.", "phono3py and FourPhonon, phonon Boltzmann transport with three-phonon scattering and randomly sampled four-phonon processes, after a fit of force constants to given forces (3 atoms, 5,415 three-phonon q-points): 5.3 min on 16 vCPUs (AMD EPYC).", "Together these used 19 vCPU-hours."]}}